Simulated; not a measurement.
{"formula": "TiNb2Ru5B2", "space_group": "P4/mbm", "property": "relaxed structure and formation energy", "method": {"name": "r²SCAN", "program": "dft", "known_error": "On alloys and other crystals with few anions or none in our tests, it missed measured formation enthalpies by 0.05 eV per atom and volumes by 1.5% on average. Its competing phases and elements may have used any of our builds. Put on one zero, their energies agreed within 0.13 meV per atom in nine of ten, but about one magnetic run in fifty ended in another state."}, "notes": ["A learned potential took the relaxation's first steps, and DFT finished it. No distortion of lower symmetry was looked for, except any that an order of spins or orbitals brings, so the crystal may be unstable against one.", "The hull is built from a list of measured and predicted phases of these elements, in the same method. Most of those were relaxed by a learned potential and then loosely by DFT, which in a few left the potential's cell as it was.", "In our tests the cohesive energies of 22 transition metals missed by 0.4 eV per atom on average, and a compound carries its elements' errors in proportion.", "The states at the Fermi level are averaged over about 0.1 eV.", "A label such as Ru1 counts that element's sites, in the structure's order.", "Our list of phases has no other structure of this formula, so none was compared."], "structure": {"cell": {"a": 9.298, "c": 2.997}, "sites": [["Ti", "2a", 0, 0, 0], ["Nb", "4g", 0.1767, 0.6767, 0], ["Ru", "2c", 0, 0.5, 0.5], ["Ru", "8j", 0.0707, 0.216, 0.5], ["B", "4g", 0.3765, 0.8765, 0]], "relaxed_in": "r²SCAN", "before_relaxation": {"source": "a calculated one from the Alexandria database", "space_group": "P4/mbm", "cell": {"a": 9.374, "c": 3.014}, "sites": [["Ti", "2a", 0, 0, 0], ["Nb", "4g", 0.1769, 0.6769, 0], ["Ru", "2c", 0, 0.5, 0.5], ["Ru", "8j", 0.0701, 0.2162, 0.5], ["B", "4g", 0.3764, 0.8764, 0]]}}, "values": {"formation_energy_eV_per_atom": -0.619, "energy_above_hull_meV_per_atom": 0, "cohesive_energy_eV_per_atom": 6.76, "band_gap_eV": 0.0, "states_at_fermi_level_per_eV_per_atom": 0.27, "unenhanced_sommerfeld_coefficient_mJ_per_K2_per_mol_of_atoms": 0.64, "density_g_per_cm3": 9.75, "volume_Å3_per_atom": 12.96, "magnetic_order": "none", "dimensions_of_bonding": 3, "is_polar": false, "nearest_neighbours_Å": {"Ru–B": 2.17, "Ti–Ru": 2.59, "Nb–B": 2.63}, "neighbours": {"Ti": "8 Ru at 2.59 Å, 2 Ti at 3.00 Å and 4 Nb at 3.43 Å", "Nb": "3 B (1 at 2.63 and 2 at 2.83 Å), 10 Ru (2 at 2.77, 4 at 2.81 and 4 at 2.92 Å), 2 Nb at 3.00 Å and 2 Ti at 3.43 Å", "Ru1": "4 B at 2.21 Å, 6 Ru (4 at 2.72 and 2 at 3.00 Å) and 4 Nb at 2.77 Å", "Ru2": "2 B at 2.17 Å (87° apart), 2 Ti at 2.59 Å, 6 Ru at 2.72 to 3.00 Å and 4 Nb (2 at 2.81 and 2 at 2.92 Å)", "B": "6 Ru (4 at 2.17 and 2 at 2.21 Å) and 3 Nb (1 at 2.63 and 2 at 2.83 Å)"}, "lowest_mixture_of_other_formulas": [{"formula": "TiNb5Ru10B4", "space_group": "P4/m", "share_of_atoms": 0.8, "formation_energy_eV_per_atom": -0.571, "structure_is_by_analogy": true}, {"formula": "Ti11Ru18B8", "space_group": "P4/mbm", "share_of_atoms": 0.185, "formation_energy_eV_per_atom": -0.702, "structure_is_by_analogy": true}, {"formula": "TiRu", "space_group": "Pm-3m", "share_of_atoms": 0.01, "formation_energy_eV_per_atom": -0.839, "structure_is_from": "the Materials Project"}, {"formula": "Ru", "share_of_atoms": 0.005}], "energy_above_that_mixture_meV_per_atom": -24}, "notes_on_the_results": {"notes": ["The formation energy is relative to ω-Ti (lower in r²SCAN than its usual form), bcc Nb, hcp Ru and α-rhombohedral B.", "The relaxed crystal is itself among the listed phases, one from Alexandria.", "No lower state came from starting with parallel or opposed spins.", "Its electrons could fill whole bands, but these overlap the next by at least 0.95 eV."]}, "run_times": {"relaxation_and_ground_state": ["The learned potential PET-MAD, first guess at the structure, which DFT may not use (20 atoms): 17 s on 4 vCPUs (AMD EPYC).", "r²SCAN single point, 6 runs (20 atoms): from 18 s (144 k-points, light settings) to 40 s (126 k-points, spin-polarised, light settings) on 4 vCPUs (Intel Xeon), summing to 3.0 min.", "r²SCAN single point, 6 runs: from 13 s (20 atoms, 126 k-points, spin-polarised, light settings) to 54 s (40 atoms, 72 k-points, spin-polarised, light settings) on 16 vCPUs (Intel Xeon), summing to 2.7 min.", "r²SCAN relaxation, 2 runs (20 atoms): 16 s (144 k-points, 5 steps) and 22 s (352 k-points, 3 steps) on 16 vCPUs (Intel Xeon).", "r²SCAN single point with band energies (20 atoms, 162 k-points, bands at 114 k-points): 39 s on 16 vCPUs (Intel Xeon).", "Together these used 77 vCPU-minutes."]}}